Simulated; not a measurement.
{"formula": "ZnCoGeO4", "space_group": "P4_122", "property": "orbital make-up of the electronic states", "method": {"name": "r²SCAN+U (U = 2.3 eV on Co), with Löwdin's projections of the states", "program": "our DFT code", "known_error": "In our tests on eleven compounds of Cr to Ni, VASP's U, which acts on other orbitals than our DFT code's, gave the d states 1 to 9 points more of the valence edge, in one made the lowest empty state another band's, and moved the d states' centre up by up to 0.4 eV and the anion's p down by up to 0.6 in the five where those were compared, while another choice of orbitals often changes a share by 10 to 60% of itself."}, "notes": ["Our DFT code projects the states on free atoms' orbitals, made orthogonal by Löwdin's method, and our own script averages over energy, so counts and shares are approximate.", "A shell's centre is the mean energy of the middle 80% of its filled states, over all its element's atoms, and its marks are the means around their 10% and 90% points. Its count includes its share of the bonds, so a formally empty shell has one too.", "What a shell has below the lowest energy that is counted, as in the 2s bands of N, O and F, is left out, so its count can be short.", "In our tests against measurement (in arXiv:1505.05245 and arXiv:2007.11150), r²SCAN put the d states of Zn and Cd 1.6 to 3.2 eV too high.", "Energies are from the valence-band top, and states are counted down to −12 eV, or −17 for Zn 3d and Ge 4s. A shell may have gaps between its marks, so its centre is a mean and needn't be a level. Weight in a distant band can pull a mark far out, and the centre too.", "The U lowers the filled states of the shell that it acts on and raises the empty ones, so these figures depend on its size.", "The shares of the highest filled and the lowest empty state are means over any states that are degenerate with them. Those within 0.3 eV can differ, since a flatter band nearby can outweigh that state.", "The remaining notes are on the crystal's structure and ground state.", "In our tests on oxides, the gap in r²SCAN with a U missed measured ones by 0.5 eV on average, and was about as often too wide as too narrow.", "r²SCAN+U can choose the wrong magnetic order, or give one to a crystal that really has none."], "caution": "Some of these results are doubtful; see the notes after them.", "structure": {"cell": {"a": 5.956, "c": 8.266}, "sites": [["Zn", "4a", 0, 0.2438, 0], ["Co", "4c", 0.2507, 0.2507, 0.375], ["Ge", "4b", 0.5, 0.2487, 0], ["O", "8d", 0.0348, 0.2712, 0.7468], ["O", "8d", 0.2711, 0.4812, 0.9803]], "relaxed_in": "r²SCAN+U (U = 2.3 eV on Co)", "starting_structure": "a calculated one from the Open Quantum Materials Database"}, "values": {"filled_shells": {"Zn 3d": {"electrons_per_atom": 9.9, "centre_eV": -4.57, "lower_mark_eV": -5.7, "upper_mark_eV": -2.5}, "Co 3d": {"electrons_per_atom": 7.2, "centre_eV": -2.63, "lower_mark_eV": -5.4, "upper_mark_eV": -0.4}, "Ge 4s": {"electrons_per_atom": 0.6, "centre_eV": -8.28, "lower_mark_eV": -9.0, "upper_mark_eV": -5.6}, "Ge 4p": {"electrons_per_atom": 0.9, "centre_eV": -5.42, "lower_mark_eV": -6.7, "upper_mark_eV": -2.7}, "O 2p": {"electrons_per_atom": 5.2, "centre_eV": -3.53, "lower_mark_eV": -6.7, "upper_mark_eV": -0.9}}, "shares_within_0.3_eV_of_the_valence_band_top_percent": {"O 2p": 47, "Co 3d": 44, "Zn 3d": 7, "the rest": 1}, "shares_within_0.3_eV_of_the_conduction_band_bottom_percent": {"Ge 4s": 15, "O 2p": 6, "Co 3d": 2, "the rest": 76}, "shares_of_the_highest_filled_state_percent": {"O 2p": 53, "Co 3d": 36, "Zn 3d": 9, "the rest": 1}, "shares_of_the_lowest_empty_state_percent": {"Ge 4s": 15, "O 2p": 3, "Co 3d": 1, "the rest": 81}}, "ground_state": {"method": "r²SCAN+U", "program": "our DFT code", "energy_above_hull_meV_per_atom": 30, "magnetic_order": "antiferromagnetic"}, "notes_on_the_results": {"notes": ["The rest of the states lies in shells that aren't named, such as most elements' outer s, or in no orbital, as between the atoms. At the conduction-band bottom it is so large that the named shells are a poor description. Most metals' empty p shells aren't projected on, so their neighbours' counts and shares take in part of that weight.", "The remaining notes are on the crystal's structure and ground state.", "The crystal lies 30 meV per atom above another structure of this formula, one from OQMD in space group P4_122 too but with its atoms arranged differently.", "The electrons with a U may settle in several states, and this is the lowest that a search found in this cell."]}, "run_times": {"this_property": ["Our DFT code, r²SCAN+U single point with density of states (56 atoms, 45 k-points, 350-point k-mesh for the density of states, spin-polarised): 11 min on 16 vCPUs (Intel Xeon)."]}}